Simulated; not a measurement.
{"formula": "Ca3Ni4Sn4", "space_group": "I-43m", "property": "Bader charges", "method": {"name": "r²SCAN, with Bader's analysis of the density", "program": "our DFT code", "known_error": "In our tests on over 100 crystals, our DFT code's and VASP's mean charges of an element differed by 0.01 e in the median, and by about 0.3 e at most, in perchlorates, where our DFT code's match a calculation with all the electrons."}, "notes": ["A Bader charge is not an oxidation state: in a salt it's usually smaller, and in an alloy it also counts how the atoms share the space.", "Our own script averages the atoms' charges, and gives any maximum of the density on a bond between two like atoms of a non-metal or metalloid to those atoms.", "Electrons between the atoms, as in an electride, count as an atom's unless the density has a maximum there.", "The values leave out spin–orbit coupling."], "caution": "The crystal's structure or ground state is in some doubt; see the notes after the results.", "values": {"mean_charges_e": {"Ca": 1.36, "Ni": -0.5, "Sn": -0.52}, "mean_basin_volumes_Å3": {"Ca": 15.0, "Ni": 16.1, "Sn": 30.2}}, "structure": {"cell": {"a": 7.718}, "sites": [["Ca", "6b", 0, 0.5, 0.5], ["Ni", "8c", 0.1197, 0.1197, 0.1197], ["Sn", "8c", 0.3031, 0.3031, 0.3031]], "relaxed_in": "r²SCAN", "starting_structure": "a calculated one from the Alexandria database"}, "ground_state": {"method": "r²SCAN", "program": "our DFT code", "energy_above_hull_meV_per_atom": 16, "magnetic_order": "ferromagnetic"}, "notes_on_the_results": {"notes": ["The remaining notes are on the crystal's structure and ground state.", "DFT often gives a metal weak moments that the real one lacks, so this one's may not be real."]}, "run_times": {"this_property": ["Our DFT code, r²SCAN single point with Bader charges (11 atoms, 8×8×8 k-mesh, spin-polarised): 2.0 min on 4 vCPUs (AMD EPYC)."]}}